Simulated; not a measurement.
{"formula": "ZrO2", "space_group": "Pbca", "property": "Seebeck coefficient against doping and temperature", "of": {"carriers": "electrons"}, "method": {"name": "Boltzmann equation at a constant relaxation time, on r²SCAN's bands with spin–orbit coupling", "program": "The DFT code and BoltzTraP2 26.3.1", "known_error": "In our only tests with gaps over 1 eV in r²SCAN, on three oxides and TiCoSb, whose gaps reach 2.2 eV, it fell short of all 14 measured coefficients, typically by a third. Our checks add no k-points between the lines that a note describes, so a value can occasionally be off by several times what they show, above all where many bands cross near an edge, as in a supercell."}, "notes": ["Each mass is that of one parabolic band with as many electrons and the same conductivity or Seebeck coefficient.", "The values without an axis are for grains of all orientations side by side.", "While one sign of carrier conducts, the coefficient depends on how the relaxation time changes with energy, and not on its length. The second set of values has scattering in proportion to the density of states, which in doped crystals missed measurements by more, nearly always falling short, and sometimes had the wrong sign.", "Doping only moves the Fermi level in the static crystal's bands, which is crude at 10²¹ per cm³. Phonon drag and polarons are left out, and whether the crystal can be so doped or so heated isn't calculated.", "The remaining notes are on the crystal's structure and ground state.", "The gap in r²SCAN is typically 20 to 30% too narrow, by our tests."], "caution": "Some of these results are doubtful; see the notes after them.", "structure": {"cell": {"a": 5.099, "b": 10.092, "c": 5.27}, "sites": [["Zr", "8c", 0.247, 0.1156, 0.0342], ["O", "8c", 0.0021, 0.0222, 0.7388], ["O", "8c", 0.1277, 0.7104, 0.3742]], "relaxed_in": "r²SCAN", "starting_structure": "a calculated one from the Materials Project"}, "values": {"net_doping_per_cm3": [1e+18, 1e+19, 1e+20, 1e+21], "seebeck_coefficient_microvolt_per_K": {"300 K": [-651, -453, -257, -90], "600 K": [-733, -534, -337, -152], "900 K": [-776, -578, -380, -187]}, "seebeck_coefficient_with_scattering_by_density_of_states_microvolt_per_K": {"300 K": [-624, -426, -230, -58], "600 K": [-694, -496, -298, -112], "900 K": [-736, -537, -340, -148]}, "seebeck_coefficient_by_axis_microvolt_per_K": {"a": {"300 K": [-641, -443, -247, -84], "600 K": [-720, -522, -324, -139], "900 K": [-763, -564, -366, -174]}, "b": {"300 K": [-654, -456, -260, -90], "600 K": [-735, -537, -339, -153], "900 K": [-779, -580, -382, -190]}, "c": {"300 K": [-685, -486, -289, -110], "600 K": [-766, -567, -370, -178], "900 K": [-804, -606, -407, -210]}}, "conductivity_over_relaxation_time_1e18_per_ohm_m_s": {"300 K": [0.019, 0.19, 1.9, 17], "600 K": [0.017, 0.17, 1.7, 16], "900 K": [0.016, 0.16, 1.6, 15]}, "conductivity_over_relaxation_time_by_axis_1e18_per_ohm_m_s": {"a": {"300 K": [0.026, 0.26, 2.6, 22], "600 K": [0.022, 0.22, 2.2, 20], "900 K": [0.019, 0.19, 1.9, 17]}, "b": {"300 K": [0.024, 0.24, 2.4, 23], "600 K": [0.022, 0.22, 2.2, 21], "900 K": [0.021, 0.21, 2.0, 20]}, "c": {"300 K": [0.0059, 0.059, 0.61, 7.4], "600 K": [0.0071, 0.071, 0.71, 7.7], "900 K": [0.0074, 0.074, 0.74, 7.6]}}, "fermi_level_above_the_conduction_band_bottom_eV": {"300 K": [-0.14, -0.08, -0.01, 0.09], "600 K": [-0.32, -0.2, -0.08, 0.07], "900 K": [-0.53, -0.35, -0.17, 0.03]}, "conductivity_mass_in_electron_masses": {"300 K": [1.5, 1.5, 1.5, 1.6], "600 K": [1.6, 1.6, 1.6, 1.7], "900 K": [1.8, 1.8, 1.8, 1.9]}, "seebeck_mass_in_electron_masses": {"300 K": [3.4, 3.4, 3.3, 3.2], "600 K": [3.2, 3.2, 3.2, 3.1], "900 K": [3.0, 3.0, 3.0, 2.9]}, "highest_power_factor_over_relaxation_time_1e10_W_per_m_K2_s": {"300 K": 16, "600 K": 37, "900 K": 51}, "doping_at_that_power_factor_per_cm3": {"300 K": 4e+20, "600 K": 1e+21, "900 K": 1e+21}, "seebeck_coefficient_at_that_power_factor_microvolt_per_K": {"300 K": -150, "600 K": -154, "900 K": -187}, "gap_of_these_bands_eV": 4.28}, "ground_state": {"method": "r²SCAN", "program": "dft", "energy_above_hull_meV_per_atom": 13, "magnetic_order": "none"}, "notes_on_the_results": {"notes": ["The bands have a gap of 4.28 eV, against a gap of 4.28 eV without spin–orbit coupling.", "Within 0.3 eV of their bottom, the conduction bands have minima at a point near k = (0.39, 0, 0.12) (2 valleys), at Γ (one valley, 0.13 eV higher) and at a point near k = (0.38, 0, 0.5) (2 valleys, 0.29 eV higher). Here k is in the reciprocal axes of the conventional cell. Valleys with a barrier of under 15 meV between them count as one. Where two bands cross, the interpolation can make the crossing look like a valley.", "The sums count the calculated bands' states within 1.2 eV of the band edges, with BoltzTraP2's limit on the Fermi function's argument (fd._FD_XMAX) set to 60. For the second set, our script finds the mean squared velocity at each energy in bins of 0.005 meV, on up to eight randomly shifted k-meshes.", "BoltzTraP2 interpolated the bands from 522 k-points that symmetry leaves distinct, and misses further points near the edges by about 2 meV. The crystal's lattice planes lie up to 10.1 Å apart, so each k-point near a band edge was put on a line of 12 across the zone, at right angles to those planes. As a check, the sums were repeated with lines of half as many, and with a Fourier series that is smoother from one line to the next, each time with other random shifts. That changes the given tables of Seebeck coefficients and conductivities by 4% or less, with a coefficient's size taken as at least 86 μV/K and at most 500.", "The highest power factor is sought among the dopings of 10¹⁷ to 10²¹ per cm³ that give the coefficient the carriers' own sign, and leave the Fermi level within 0.5 eV of the gap. At 900 K it is still rising at one of those limits.", "The remaining notes are on the crystal's structure and ground state.", "The crystal lies 13 meV per atom above another structure of this formula, a measured one (COD 2300296) in space group P2_1/c."]}, "run_times": {"this_property": ["r²SCAN+SOC single point with band energies, 6 runs (24 atoms, 48 k-points): from 16 s (bands at 9 k-points) to 3.2 min (bands at 143 k-points) on 16 vCPUs, summing to 8.4 min.", "BoltzTraP2, band interpolation and Boltzmann transport, 3 runs (24 atoms, 25 bands): from 42 s (522 irreducible k-points) to 64 s (327 irreducible k-points) on 4 vCPUs (AMD EPYC), summing to 2.7 min.", "BoltzTraP2, band interpolation and search for valleys (24 atoms, 25 bands, 242 irreducible k-points): 7 s on 4 vCPUs (AMD EPYC).", "Together these used 2.4 vCPU-hours."]}}